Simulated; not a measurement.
{"formula": "VNi9Si2", "space_group": "P4/mmm", "property": "orbital make-up of the electronic states", "method": {"name": "r²SCAN, with Löwdin's projections of the states", "program": "our DFT code", "known_error": "In our tests on 61 crystals, our DFT code and VASP agreed within 0.05 eV on a centre and 1 point on a share nine times in ten, but another choice of orbitals often changes a share by 10 to 60% of itself, and typically moves a centre by 0.1 eV, or by 0.3 for an early metal's d and 0.7 for a metal's p."}, "notes": ["Our DFT code projects the states on free atoms' orbitals, made orthogonal by Löwdin's method, and our own script averages over energy, so counts and shares are approximate.", "A shell's centre is the mean energy of the middle 80% of its filled states, over all its element's atoms, and its marks are the means around their 10% and 90% points. Its count includes its share of the bonds, so a formally empty shell has one too.", "Energies are from the Fermi level, and states are counted down to −12 eV, or −17 for V 3d and Si 3p. A shell may have gaps between its marks, so its centre is a mean and needn't be a level. Weight in a distant band can pull a mark far out, and the centre too.", "Densities of states are of both spins, and are converged to about 5%, except beside narrow peaks and in dips. Those at the Fermi level are averaged over about 0.1 eV, so beside a steep edge they take in its tail.", "The rest of the states lies in shells that aren't named, such as most elements' outer s, or in no orbital, as between the atoms. Most metals' empty p shells aren't projected on, so their neighbours' counts and shares take in part of that weight."], "caution": "The crystal's structure or ground state is in some doubt; see the notes after the results.", "structure": {"cell": {"a": 3.485, "c": 10.432}, "sites": [["V", "1a", 0, 0, 0], ["Ni", "1c", 0.5, 0.5, 0], ["Ni", "2e", 0, 0.5, 0.5], ["Ni", "2h", 0.5, 0.5, 0.3344], ["Ni", "4i", 0, 0.5, 0.1682], ["Si", "2g", 0, 0, 0.3366]], "relaxed_in": "r²SCAN", "starting_structure": "a calculated one from the Alexandria database"}, "values": {"filled_shells": {"V 3d": {"electrons_per_atom": 3.9, "centre_eV": -3.11, "lower_mark_eV": -5.1, "upper_mark_eV": -1.0}, "Ni 3d": {"electrons_per_atom": 8.9, "centre_eV": -2.47, "lower_mark_eV": -4.5, "upper_mark_eV": -0.9}, "Si 3p": {"electrons_per_atom": 3.1, "centre_eV": -5.31, "lower_mark_eV": -7.8, "upper_mark_eV": -2.3}}, "states_at_the_fermi_level_per_eV_per_atom": 0.39, "mean_states_per_eV_per_atom_in_ranges_from_the_fermi_level": {"−1.5 to 0 eV": 1.18, "−0.3 to 0 eV": 0.29, "0 to 0.3 eV": 0.77, "0 to 1.5 eV": 0.75}, "shares_at_the_fermi_level_percent": {"Ni 3d": 64, "V 3d": 22, "Si 3p": 10, "the rest": 4}, "states_at_the_fermi_level_per_eV_per_atom_of_its_element": {"V 3d": 1.05, "Ni 3d": 0.33, "Si 3p": 0.24}}, "ground_state": {"method": "r²SCAN", "program": "our DFT code", "energy_above_hull_meV_per_atom": 8, "magnetic_order": "ferromagnetic", "kind_of_order_is_decided_in_this_method": false}, "notes_on_the_results": {"notes": ["Within 1.5 eV of the Fermi level the density of states, per eV and atom and averaged over about 0.1 eV, is highest (2.86) at the lower end of that range. Within 1.5 eV of the Fermi level it is lowest (0.25) at −0.15 eV.", "The remaining notes are on the crystal's structure and ground state.", "The magnetic order is undecided, since the lowest states are too close to rank with confidence. DFT often gives a metal weak moments that the real one lacks, so this one's may not be real."]}, "run_times": {"this_property": ["Our DFT code, r²SCAN single point with density of states (12 atoms, 400 k-points, 2,527-point k-mesh for the density of states, spin-polarised): 2.3 min on 16 vCPUs (Intel Xeon)."]}}